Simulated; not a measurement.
{"formula": "HfSnO3", "space_group": "R-3", "property": "large polarons", "method": {"name": "r²SCAN+rVV10, by Fröhlich's model and Feynman's solution of it, from the band masses, the Born charges and the vibrations at Γ, with the response to a field in r²SCAN", "program": "dft", "known_error": "In our tests on six simple semiconductors and halides, the electrons' coupling lay within 20% of the value that follows from measurements in five (listed by Devreese, arXiv:cond-mat/0004497) and was half of it in CuCl (whose measured phonon we took from memory), and holes, edges of d or f bands and compounds of Pb, Bi or Po weren't tested."}, "notes": ["Spin–orbit coupling is left out. Where an edge is made of the levels of Hf or Sn, other than s levels, it can change that carrier's mass severalfold, and the other values change with the mass.", "Masses are in electron masses, at the polar phonons' energy from each band edge, and α is the Fröhlich coupling. The model leaves out short-range forces, which can trap a carrier whatever its α.", "Here k is in the reciprocal vectors of the cell that is given.", "The remaining notes are on the crystal's structure and ground state.", "The gap in r²SCAN+rVV10 is typically 20 to 30% too narrow, by our tests."], "caution": "The crystal's structure or ground state is in some doubt; see the notes after the results.", "values": {"electron_frohlich_coupling": 2.31, "electron_polaron_binding_meV": 165, "electron_polaron_mass_m_e": 1.8, "hole_frohlich_coupling": 1.6, "hole_polaron_binding_meV": 114, "hole_polaron_mass_m_e": 0.75, "mean_longitudinal_polar_phonon_meV": 69}, "structure": {"cell": {"a": 5.376, "c": 20.384}, "sites": [["Hf", "6c", 0, 0, 0.1674], ["Sn", "6c", 0, 0, 0.3921], ["O", "18f", 0.0014, 0.3442, 0.5539]], "relaxed_in": "r²SCAN+rVV10", "starting_structure": "a calculated one from the Materials Project"}, "ground_state": {"method": "r²SCAN+rVV10", "program": "dft", "energy_above_hull_meV_per_atom": 149, "magnetic_order": "none"}, "notes_on_the_results": {"notes": ["ε∞ is 4.44 and ε₀ is 14.1, and 1/ε∞ − 1/ε₀, as a mean over directions, is 0.152. The longitudinal polar modes that screen most lie between 39 and 82 meV.", "Electrons, at a point near k = (0.33, 0.25, 0.13): the conductivity mass is 1.1, and α uses ⟨√m⟩² = 1.2. Summed over the polar modes, α is 2.31, and with a mean phonon of 69 meV the length √(ħ/2mω) is 6.9 Å. The polaron is bound by 165 meV, and its mass is 1.8. With the band's anisotropy, the coupling is taken to add to the polaron's mass as α = 2.62 would in a round band. By direction and band, the masses run from about 0.59 to 2.7 or more, so one mass stands for them only roughly.", "Holes, at Γ: the conductivity mass is 0.55, and α uses ⟨√m⟩² = 0.56. Summed over the polar modes, α is 1.60, and with a mean phonon of 69 meV the length √(ħ/2mω) is 9.9 Å. The polaron is bound by 114 meV, and its mass is 0.75.", "The remaining notes are on the crystal's structure and ground state.", "Learned potentials relaxed some other structures of this formula and put them higher, and DFT didn't calculate them, so one may still be lower."]}, "run_times": {"this_property": ["r²SCAN+rVV10 finite-difference Γ-point phonons with their ground state (10 atoms, 81 k-points): 36 s on 16 vCPUs (AMD EPYC).", "r²SCAN DFPT permittivity and Born charges with their ground state (10 atoms, 81 k-points, further k-points of its own for the field's response): 10 s on 16 vCPUs (AMD EPYC).", "r²SCAN+rVV10 single point with band energies, 2 runs (10 atoms, 81 k-points): 7 s (bands at 77 k-points) and 16 s (bands at 393 k-points) on 16 vCPUs (AMD EPYC).", "r²SCAN+rVV10 single point with band energies (10 atoms, 81 k-points, bands at 1 k-point): 7 s on 4 vCPUs (Intel Xeon).", "Together these used 19 vCPU-minutes."]}}